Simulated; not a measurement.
{"formula": "InGaAs2", "space_group": "P-4m2", "property": "point defect", "of": {"defect": "Si on Ga's site"}, "method": {"name": "DD-RSH-CAM supercell at one k-point, with the atoms held where r²SCAN+rVV10 left them after a search in PBEsol, and corrected for its size", "program": "VASP 6.6.1, with our DFT code for the band gap and the permittivities, and pydefect 0.10.1 for the correction", "known_error": "Seventeen donors' levels were 0.19 eV from measured ones on average, but the six deeper than 0.1 eV were 0.4 off and the worst 1.7."}, "notes": ["A shallow level's depth isn't the hybrid's own, since the model takes its mass and permittivity from the study in r²SCAN."], "caution": "Some of these results are doubtful; see the notes after them.", "structure": {"cell": {"a": 4.136, "c": 5.898}, "sites": [["In", "1a", 0, 0, 0], ["Ga", "1c", 0.5, 0.5, 0.5], ["As", "2g", 0, 0.5, 0.2702]], "relaxed_in": "r²SCAN+rVV10", "starting_structure": "a calculated one from the Materials Project"}, "values": {"host_band_gap_eV": 0.8, "stable_charges": [1, 0], "transition_levels": [{"charges": "+1/0", "above_valence_band_eV": 0.8, "below_conduction_band_eV": 0.0, "kind": "shallow donor"}]}, "ground_state": {"method": "r²SCAN+rVV10", "program": "our DFT code", "energy_above_hull_meV_per_atom": 23, "magnetic_order": "none"}, "notes_on_the_results": {"notes": ["Charges from +1 to −1 were calculated, in a supercell of 48 atoms whose images lie 11.0 Å apart. There, at one mean-value k-point, away from Γ, VASP relaxed nine defect structures with PBEsol, and then, with r²SCAN+rVV10, the best at each charge that the defect held. A relaxation stops, often at its first step in the second functional, once it is predicted to gain under 4 meV more in the first or 8 meV in the second, and that gain is counted. One that runs out of steps may have up to 50 meV left. The size correction (after Kumagai and Oba) uses a static permittivity of 14.7 to 15.3 by axis. Across a direct gap of only 0.37 eV that permittivity may be too large, and so the correction too small.", "VASP then ran DD-RSH-CAM on two of the defect's structures and on the perfect cell, with the atoms held. Those are the states that were stable in r²SCAN or might become so, and the hybrid hasn't tested any other charge. The valence-band top is the perfect cell's highest level, moved by r²SCAN's step from its k-point to the true top, and the gap of 0.8 eV is DD-RSH-CAM's by our DFT code. DD-RSH-CAM's share of exact exchange falls from 100% at short range to 8% at long range, which is the inverse of the crystal's electronic permittivity, and is half way between at 0.4 Å.", "As the Fermi level rises through the gap, the defect's charge goes from +1 to 0. (+1/0) is shallow: no deeper state of its electron was found, and a hydrogen-like model with a calculated band mass of 0.058 free-electron masses binds it by under 0.01 eV. No negative state was found to be stable in the gap.", "Counting from the valence-band top, the study from r²SCAN+rVV10's energies, in HSE06's gap of 0.7 eV, has (+1/0) shallow, under 0.01 eV from the conduction-band bottom by a hydrogen-like model.", "At a charge of +1, it has 4 As at 2.40 Å, where Ga had 4 As at 2.47 Å.", "With so narrow a gap in r²SCAN the bands are far from parabolic, so the band mass is rough, and so is a shallow level's depth. Only the nearest neighbours are listed, so longer bonds may be left out.", "The remaining notes are on the crystal's structure and ground state.", "Another structure of this formula, one from Alexandria in space group I-42d, lies 15 meV per atom below the crystal.", "In r²SCAN+rVV10, a gap as narrow as this crystal's is often half the real one, or less."]}, "run_times": {"this_property": ["Our DFT code, r²SCAN DFPT permittivity and Born charges with their ground state (4 atoms, 392 k-points, further k-points of its own for the field's response): 67 s on 4 vCPUs (AMD EPYC).", "Our DFT code, RPA@r²SCAN dielectric matrix at one q-point with its ground state (4 atoms, 4 k-points, 905 empty bands, 150 eV screening cutoff): 5 s on 16 vCPUs (AMD EPYC).", "Our DFT code, DD-RSH-CAM single point (4 atoms, 245 k-points): 20 s on 16 vCPUs (AMD EPYC).", "Our DFT code, DD-RSH-CAM's screened stand-in single point with band energies (4 atoms, 245 k-points, bands at 1 k-point): 24 s on 16 vCPUs (AMD EPYC).", "Our DFT code, r²SCAN single point, 2 runs (4 atoms): 5 s (96 k-points) and 10 s (392 k-points) on 4 vCPUs (AMD EPYC).", "Our DFT code, r²SCAN single point with band energies, 4 runs (4 atoms): from 6 s (216 k-points, bands at 3 k-points) to 14 s (216 k-points, bands at 138 k-points) on 4 vCPUs (AMD EPYC), summing to 34 s.", "Our DFT code, HSE06 single point with band energies (4 atoms, 245 k-points, bands at 1 k-point): 33 s on 16 vCPUs (AMD EPYC).", "Our DFT code, r²SCAN DFPT Γ-point phonons, permittivity and Born charges with their ground state (4 atoms, 392 k-points, further k-points of its own for the field's response): 38 s on 16 vCPUs (AMD EPYC).", "pydefect, finite-size charge corrections, 9 runs: 2 to 3 s each on 4 vCPUs, summing to 20 s.", "Its runs, timed or not, include those on the perfect crystal, and the semilocal search for the defect's structures."]}}